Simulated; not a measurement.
{"formula": "Co2Ni5Ir", "space_group": "Immm", "property": "relaxed structure and formation energy", "method": {"name": "r²SCAN", "program": "dft", "known_error": "On magnetic metals in our tests, it missed measured formation enthalpies by 0.08 eV per atom and volumes by 2% on average. Its competing phases and elements may have used any of our builds. Put on one zero, their energies agreed within 0.13 meV per atom in nine of ten, but about one magnetic run in fifty ended in another state."}, "notes": ["A learned potential took the relaxation's first steps, and DFT finished it. No distortion of lower symmetry was looked for, except any that an order of spins or orbitals brings, so the crystal may be unstable against one.", "The values with spin–orbit coupling rest on a further run, with no atom moved and the spins started along c. All the others leave it out.", "The hull is built from a list of measured and predicted phases of these elements, in the same method. Most of those were relaxed by a learned potential and then loosely by DFT, which in a few left the potential's cell as it was.", "In our tests the cohesive energies of 22 transition metals missed by 0.4 eV per atom on average, and a compound carries its elements' errors in proportion.", "The states at the Fermi level are averaged over about 0.1 eV.", "A label such as Ni1 counts that element's sites, in the structure's order.", "The formation energy is relative to ferromagnetic fcc Co (lower in r²SCAN than its usual form), ferromagnetic fcc Ni and fcc Ir.", "Our list of phases has no other structure of this formula, so none was compared.", "r²SCAN puts the magnetic metals Cr, Fe and Co too low in energy beside many of their compounds, so one that has been made can seem unstable, most of all where that element is among its competing phases. In our tests, the formation energies of CoSb, Co₂P, Zr₂Co, HfCo₂, FeGe, FeSi and Cr₃Si lay about 0.1 to 0.2 eV per atom above measured ones, but those of Pt's alloys with Cr or Fe (CrPt₃, FePt, FePt₃ and Fe₃Pt) lay about as far below.", "r²SCAN can give a metal moments that are too large, or that the real one lacks, and can choose the wrong order."], "values": {"formation_energy_eV_per_atom": 0.074, "energy_above_hull_meV_per_atom": 92, "cohesive_energy_eV_per_atom": 4.91, "band_gap_eV": 0.0, "states_at_fermi_level_per_eV_per_atom": 1.12, "unenhanced_sommerfeld_coefficient_mJ_per_K2_per_mol_of_atoms": 2.63, "density_g_per_cm3": 11.19, "volume_Å3_per_atom": 11.2, "magnetic_order": "ferromagnetic", "kind_of_order_is_decided_in_this_method": true, "net_moment_μB_per_formula_unit": 8.12, "formation_energy_with_spin_orbit_eV_per_atom": 0.07, "band_gap_with_spin_orbit_eV": 0.0, "states_at_fermi_level_with_spin_orbit_per_eV_per_atom": 1.12, "dimensions_of_bonding": 3, "is_polar": false, "nearest_neighbours_Å": {"Co–Ni": 2.34, "Ir–Ir": 2.49}, "neighbours": {"Co": "7 Ni (2 at 2.34, 1 at 2.38 and 4 at 2.46 Å), 2 Co at 2.49 Å and 2 Ir at 2.61 Å", "Ni1": "2 Co at 2.38 Å and 10 Ni (8 at 2.48 and 2 at 2.49 Å) [cuboctahedron]", "Ni2": "3 Co (1 at 2.34 and 2 at 2.46 Å), 7 Ni at 2.42 to 2.59 Å and 2 Ir at 2.71 Å [anticuboctahedron]", "Ir": "2 Ir at 2.49 Å, 4 Co at 2.61 Å and 8 Ni at 2.71 Å"}, "lowest_mixture_of_other_formulas": [{"formula": "CoNi", "space_group": "Pmma", "share_of_atoms": 0.429, "formation_energy_eV_per_atom": -0.024, "structure_is_from": "our own calculations"}, {"formula": "CoNi8", "space_group": "I4/mmm", "share_of_atoms": 0.321, "formation_energy_eV_per_atom": -0.007, "structure_is_from": "Alexandria"}, {"formula": "NiIr", "space_group": "I4_1/amd", "share_of_atoms": 0.25, "formation_energy_eV_per_atom": -0.021, "structure_is_from": "Alexandria"}], "energy_above_that_mixture_meV_per_atom": 92}, "structure": {"cell": {"a": 2.492, "b": 7.691, "c": 9.347}, "sites": [["Co", "4i", 0, 0, 0.2542], ["Ni", "2a", 0, 0, 0], ["Ni", "8l", 0, 0.27, 0.3706], ["Ir", "2d", 0.5, 0, 0.5]], "relaxed_in": "r²SCAN", "before_relaxation": {"source": "a calculated one from the Alexandria database", "space_group": "Immm", "cell": {"a": 2.514, "b": 7.775, "c": 9.422}, "sites": [["Co", "4i", 0, 0, 0.2556], ["Ni", "2a", 0, 0, 0], ["Ni", "8l", 0, 0.2711, 0.3694], ["Ir", "2d", 0.5, 0, 0.5]]}}, "run_times": {"relaxation_and_ground_state": ["The learned potential PET-OMat, first guess at the structure, which DFT may not use (8 atoms): 10 s on 4 vCPUs (AMD EPYC).", "r²SCAN single point, 12 runs (8 atoms): from 8 s (375 k-points, light settings) to 38 s (375 k-points, spin-polarised, light settings) on 4 vCPUs (Intel Xeon), summing to 4.1 min.", "r²SCAN single point, 11 runs (spin-polarised): from 13 s (8 atoms, 1,029 k-points) to 55 s (16 atoms, 270 k-points, light settings) on 16 vCPUs, summing to 5.8 min.", "r²SCAN relaxation, 4 runs (spin-polarised): from 24 s (16 atoms, 216 k-points, 6 steps) to 45 s (16 atoms, 224 k-points, 7 steps) on 16 vCPUs, summing to 2.5 min.", "r²SCAN single point, 2 runs (16 atoms, spin-polarised, light settings): 69 s (270 k-points) and 77 s (192 k-points) on 16 vCPUs (Intel Xeon).", "r²SCAN single point with band energies (8 atoms, 1,029 k-points, bands at 378 k-points, spin-polarised): 35 s on 16 vCPUs (Intel Xeon).", "r²SCAN single point with density of states (8 atoms, 192 k-points, 1,536-point k-mesh for the density of states, spin-polarised): 41 s on 16 vCPUs (Intel Xeon).", "r²SCAN+SOC single point with density of states (8 atoms, 192 k-points, 1,536-point k-mesh for the density of states): 1.8 min on 16 vCPUs (Intel Xeon).", "Together these used 4.0 vCPU-hours."]}}